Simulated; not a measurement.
{"material": "amorphous Zn₀.₈Si₀.₂O₀.₈₇N₀.₂₂ on GaN", "family": "amorphous insulators on GaN and silicon carbide", "design": {"channel": "GaN", "host": "Zn", "guest": "Si", "share": 0.2, "nitrogen": 0.2}, "what": "one periodic stack of amorphous Zn₀.₈Si₀.₂O₀.₈₇N₀.₂₂ and GaN(0001), with two interfaces", "formula": "Ga120Zn56H18N136O69Si14", "method": "Quenched from the melt with the learned potential PET-MAD, and partly relaxed in r²SCAN with the channel's inner planes held. The barriers use this stack's line-up, HSE06 edges for the channel, and dielectric-dependent PBE0 edges for the vibrating glass. The channel is two mirrored halves, whose backs are capped with hydrogen and face each other across a gap.", "check_against_measurements": {"summary": "Barriers for holes were compared with 18 photoemission values from three groups, mostly of simple oxides on GaN. A change of insulator within one group's values was 0.63 eV off, against 1.03 eV for predicting no change, but among the metal oxides alone it was hardly better than predicting no change. Barriers for electrons failed the same check (1.6 eV off, no better than no change), and oxynitrides, the interface's own dipole and the other properties are unchecked.", "properties": {"barrier for holes": {"bar": "missed, with an error in a change of 0.63 eV, where 0.5 was allowed and predicting no change gives 1.03", "least_change_taken_as_resolved": "0.65 eV"}}, "failed": {"barrier for electrons": "an error in a change of 1.63 eV, against a bar of 0.50 and 1.60 for predicting no change"}}, "known_limit": "Against 12 measured cases on GaN and SiC, ten of this method's conduction edges were within about 0.8 eV, as often high as low. MgO's was about 3 eV too low, and that of an oxide of Al and Ti 1.5 eV too high. So a change in the barrier for electrons between insulators was no better than predicting none.", "caveats": ["By our own rule, a cell is partly crystallised if its cations' strongest Bragg peak is over half a perfect crystal's. Glassy ones have 0.15 to 0.4 of it, and some lie between.", "The hybrid's gaps of these glasses can miss those of real films by about 2 eV either way. Silica's is 9.9 eV against a measured 8.9 (Afanas'ev and Stesmans, 2000), and MgO's barriers on GaN are 2.3 eV for holes and 0.1 for electrons, against a measured 1.2 and 2.8 (Supardan and colleagues, 2019)."], "against_photoemission": "This very pair wasn't compared. In the check's ZnO on GaN, the barrier for holes is 0.71 eV below one group's measured value. Nitrogen moves the valence edge, and this design may miss by another amount.", "quench_ps": 14.7, "partly_crystallised": false, "strongest_bragg_peak_of_the_cations": 0.156, "barriers_ev": {"electrons": 0.708, "holes": -0.326}, "r2scan_gap_at_one_k_point_ev": 1.029, "largest_force_left_ev_angstrom": 0.091, "structure_from_learned_potential": {"lattice_angstrom": [[9.567, 5.524, 0.0], [-9.567, 5.524, 0.0], [0.0, 0.0, 49.42]], "sites_fractional": [["Ga", 0.0053, 0.5047, 0.5651], ["Ga", 0.1707, 0.8342, 0.5667], ["Ga", 0.001, 0.9951, 0.5694], ["Ga", 0.1636, 0.3324, 0.5647], ["Ga", 0.3385, 0.6672, 0.5692], ["Ga", 0.3366, 0.168, 0.5698], ["Ga", 0.4981, 0.4969, 0.5677], ["Ga", 0.6681, 0.829, 0.5681], ["Ga", 0.5042, 0.0015, 0.5663], ["Ga", 0.6691, 0.3348, 0.5649], ["Ga", 0.8351, 0.6607, 0.571], ["Ga", 0.8343, 0.1721, 0.5648], ["N", 0.1756, 0.6705, 0.5543], ["N", 0.3361, 0.0018, 0.5553], ["N", 0.1658, 0.1639, 0.5554], ["N", 0.3324, 0.4992, 0.5544], ["N", 0.5041, 0.8336, 0.5551], ["N", 0.5006, 0.3328, 0.5545], ["N", 0.6707, 0.6634, 0.5556], ["N", 0.834, 0.0002, 0.5561], ["N", 0.6683, 0.1684, 0.5528], ["N", 0.836, 0.5015, 0.5542], ["N", 0.9992, 0.8294, 0.5555], ["N", 0.0002, 0.3354, 0.5527], ["Ga", 0.169, 0.6678, 0.5149], ["Ga", 0.3335, 0.0007, 0.5154], ["Ga", 0.1667, 0.1654, 0.5156], ["Ga", 0.3338, 0.5007, 0.515], ["Ga", 0.5004, 0.8329, 0.5154], ["Ga", 0.4991, 0.333, 0.5151], ["Ga", 0.6679, 0.6659, 0.5158], ["Ga", 0.8335, 0.9992, 0.5155], ["Ga", 0.6666, 0.1668, 0.5139], ["Ga", 0.8336, 0.5013, 0.5148], ["Ga", 0.9991, 0.8323, 0.5158], ["Ga", 0.0001, 0.3338, 0.5138], ["N", 0.0, 0.5, 0.5022], ["N", 0.1667, 0.8333, 0.5022], ["N", 0.0, 0.0, 0.5022], ["N", 0.1667, 0.3333, 0.5022], ["N", 0.3333, 0.6667, 0.5022], ["N", 0.3333, 0.1667, 0.5022], ["N", 0.5, 0.5, 0.5022], ["N", 0.6667, 0.8333, 0.5022], ["N", 0.5, 0.0, 0.5022], ["N", 0.6667, 0.3333, 0.5022], ["N", 0.8333, 0.6667, 0.5022], ["N", 0.8333, 0.1667, 0.5022], ["Ga", 0.0, 0.5, 0.4626], ["Ga", 0.1667, 0.8333, 0.4626], ["Ga", 0.0, 0.0, 0.4626], ["Ga", 0.1667, 0.3333, 0.4626], ["Ga", 0.3333, 0.6667, 0.4626], ["Ga", 0.3333, 0.1667, 0.4626], ["Ga", 0.5, 0.5, 0.4626], ["Ga", 0.6667, 0.8333, 0.4626], ["Ga", 0.5, 0.0, 0.4626], ["Ga", 0.6667, 0.3333, 0.4626], ["Ga", 0.8333, 0.6667, 0.4626], ["Ga", 0.8333, 0.1667, 0.4626], ["N", 0.1667, 0.6667, 0.4497], ["N", 0.3333, 1.0, 0.4497], ["N", 0.1667, 0.1667, 0.4497], ["N", 0.3333, 0.5, 0.4497], ["N", 0.5, 0.8333, 0.4497], ["N", 0.5, 0.3333, 0.4497], ["N", 0.6667, 0.6667, 0.4497], ["N", 0.8333, 1.0, 0.4497], ["N", 0.6667, 0.1667, 0.4497], ["N", 0.8333, 0.5, 0.4497], ["N", 0.0, 0.8333, 0.4497], ["N", 1.0, 0.3333, 0.4497], ["Ga", 0.1667, 0.6667, 0.4101], ["Ga", 0.3333, 1.0, 0.4101], ["Ga", 0.1667, 0.1667, 0.4101], ["Ga", 0.3333, 0.5, 0.4101], ["Ga", 0.5, 0.8333, 0.4101], ["Ga", 0.5, 0.3333, 0.4101], ["Ga", 0.6667, 0.6667, 0.4101], ["Ga", 0.8333, 1.0, 0.4101], ["Ga", 0.6667, 0.1667, 0.4101], ["Ga", 0.8333, 0.5, 0.4101], ["Ga", 0.0, 0.8333, 0.4101], ["Ga", 1.0, 0.3333, 0.4101], ["N", 0.0, 0.5, 0.3971], ["N", 0.1667, 0.8333, 0.3971], ["N", 0.0, 0.0, 0.3971], ["N", 0.1667, 0.3333, 0.3971], ["N", 0.3333, 0.6667, 0.3971], ["N", 0.3333, 0.1667, 0.3971], ["N", 0.5, 0.5, 0.3971], ["N", 0.6667, 0.8333, 0.3971], ["N", 0.5, 0.0, 0.3971], ["N", 0.6667, 0.3333, 0.3971], ["N", 0.8333, 0.6667, 0.3971], ["N", 0.8333, 0.1667, 0.3971], ["Ga", 0.0, 0.5, 0.3575], ["Ga", 0.1667, 0.8333, 0.3575], ["Ga", 0.0, 0.0, 0.3575], ["Ga", 0.1667, 0.3333, 0.3575], ["Ga", 0.3333, 0.6667, 0.3575], ["Ga", 0.3333, 0.1667, 0.3575], ["Ga", 0.5, 0.5, 0.3575], ["Ga", 0.6667, 0.8333, 0.3575], ["Ga", 0.5, 0.0, 0.3575], ["Ga", 0.6667, 0.3333, 0.3575], ["Ga", 0.8333, 0.6667, 0.3575], ["Ga", 0.8333, 0.1667, 0.3575], ["N", 0.1667, 0.6667, 0.3446], ["N", 0.3333, 1.0, 0.3446], ["N", 0.1667, 0.1667, 0.3446], ["N", 0.3333, 0.5, 0.3446], ["N", 0.5, 0.8333, 0.3446], ["N", 0.5, 0.3333, 0.3446], ["N", 0.6667, 0.6667, 0.3446], ["N", 0.8333, 1.0, 0.3446], ["N", 0.6667, 0.1667, 0.3446], ["N", 0.8333, 0.5, 0.3446], ["N", 0.0, 0.8333, 0.3446], ["N", 1.0, 0.3333, 0.3446], ["H", 0.3333, 1.0, 0.3239], ["H", 0.1667, 0.1667, 0.3239], ["H", 0.3333, 0.5, 0.3239], ["H", 0.5, 0.8333, 0.3239], ["H", 0.6667, 0.6667, 0.3239], ["H", 0.6667, 0.1667, 0.3239], ["H", 0.8333, 0.5, 0.3239], ["H", 0.0, 0.8333, 0.3239], ["H", 1.0, 0.3333, 0.3239], ["Ga", 0.0036, 0.5065, 0.002], ["Ga", 0.1672, 0.8342, 0.0018], ["Ga", 0.0077, 0.0036, 0.0005], ["Ga", 0.1658, 0.3362, 0.0001], ["Ga", 0.3352, 0.6696, 0.0019], ["Ga", 0.336, 0.1718, 0.9999], ["Ga", 0.4961, 0.4955, 0.9996], ["Ga", 0.6638, 0.8302, 0.0011], ["Ga", 0.5027, 0.0051, 0.0001], ["Ga", 0.6729, 0.3375, 0.9988], ["Ga", 0.8283, 0.6663, 0.0011], ["Ga", 0.8364, 0.1666, 0.9983], ["N", 0.1693, 0.6697, 0.0144], ["N", 0.3337, 0.0032, 0.0126], ["N", 0.1695, 0.1713, 0.0132], ["N", 0.3333, 0.5015, 0.0129], ["N", 0.5011, 0.8367, 0.0134], ["N", 0.5038, 0.3341, 0.0129], ["N", 0.6607, 0.6631, 0.0137], ["N", 0.8355, 0.9995, 0.0117], ["N", 0.6722, 0.1698, 0.0125], ["N", 0.8365, 0.5043, 0.0132], ["N", 0.9991, 0.8327, 0.0131], ["N", 0.9983, 0.3355, 0.0126], ["Ga", 0.167, 0.667, 0.0535], ["Ga", 0.334, 0.001, 0.0525], ["Ga", 0.1675, 0.1674, 0.0527], ["Ga", 0.3336, 0.4999, 0.0526], ["Ga", 0.5004, 0.8342, 0.0529], ["Ga", 0.5009, 0.3335, 0.0523], ["Ga", 0.6654, 0.6658, 0.0529], ["Ga", 0.8337, 0.0004, 0.0521], ["Ga", 0.668, 0.1675, 0.0521], ["Ga", 0.8331, 0.5, 0.0528], ["Ga", 0.9996, 0.8331, 0.0528], ["Ga", 0.9994, 0.333, 0.0524], ["N", 0.0, 0.5, 0.0655], ["N", 0.1667, 0.8333, 0.0655], ["N", 0.0, 0.0, 0.0655], ["N", 0.1667, 0.3333, 0.0655], ["N", 0.3333, 0.6667, 0.0655], ["N", 0.3333, 0.1667, 0.0655], ["N", 0.5, 0.5, 0.0655], ["N", 0.6667, 0.8333, 0.0655], ["N", 0.5, 0.0, 0.0655], ["N", 0.6667, 0.3333, 0.0655], ["N", 0.8333, 0.6667, 0.0655], ["N", 0.8333, 0.1667, 0.0655], ["Ga", 0.0, 0.5, 0.1051], ["Ga", 0.1667, 0.8333, 0.1051], ["Ga", 0.0, 0.0, 0.1051], ["Ga", 0.1667, 0.3333, 0.1051], ["Ga", 0.3333, 0.6667, 0.1051], ["Ga", 0.3333, 0.1667, 0.1051], ["Ga", 0.5, 0.5, 0.1051], ["Ga", 0.6667, 0.8333, 0.1051], ["Ga", 0.5, 0.0, 0.1051], ["Ga", 0.6667, 0.3333, 0.1051], ["Ga", 0.8333, 0.6667, 0.1051], ["Ga", 0.8333, 0.1667, 0.1051], ["N", 0.1667, 0.6667, 0.1181], ["N", 0.3333, 1.0, 0.1181], ["N", 0.1667, 0.1667, 0.1181], ["N", 0.3333, 0.5, 0.1181], ["N", 0.5, 0.8333, 0.1181], ["N", 0.5, 0.3333, 0.1181], ["N", 0.6667, 0.6667, 0.1181], ["N", 0.8333, 1.0, 0.1181], ["N", 0.6667, 0.1667, 0.1181], ["N", 0.8333, 0.5, 0.1181], ["N", 0.0, 0.8333, 0.1181], ["N", 1.0, 0.3333, 0.1181], ["Ga", 0.1667, 0.6667, 0.1577], ["Ga", 0.3333, 1.0, 0.1577], ["Ga", 0.1667, 0.1667, 0.1577], ["Ga", 0.3333, 0.5, 0.1577], ["Ga", 0.5, 0.8333, 0.1577], ["Ga", 0.5, 0.3333, 0.1577], ["Ga", 0.6667, 0.6667, 0.1577], ["Ga", 0.8333, 1.0, 0.1577], ["Ga", 0.6667, 0.1667, 0.1577], ["Ga", 0.8333, 0.5, 0.1577], ["Ga", 0.0, 0.8333, 0.1577], ["Ga", 1.0, 0.3333, 0.1577], ["N", 0.0, 0.5, 0.1706], ["N", 0.1667, 0.8333, 0.1706], ["N", 0.0, 0.0, 0.1706], ["N", 0.1667, 0.3333, 0.1706], ["N", 0.3333, 0.6667, 0.1706], ["N", 0.3333, 0.1667, 0.1706], ["N", 0.5, 0.5, 0.1706], ["N", 0.6667, 0.8333, 0.1706], ["N", 0.5, 0.0, 0.1706], ["N", 0.6667, 0.3333, 0.1706], ["N", 0.8333, 0.6667, 0.1706], ["N", 0.8333, 0.1667, 0.1706], ["Ga", 0.0, 0.5, 0.2102], ["Ga", 0.1667, 0.8333, 0.2102], ["Ga", 0.0, 0.0, 0.2102], ["Ga", 0.1667, 0.3333, 0.2102], ["Ga", 0.3333, 0.6667, 0.2102], ["Ga", 0.3333, 0.1667, 0.2102], ["Ga", 0.5, 0.5, 0.2102], ["Ga", 0.6667, 0.8333, 0.2102], ["Ga", 0.5, 0.0, 0.2102], ["Ga", 0.6667, 0.3333, 0.2102], ["Ga", 0.8333, 0.6667, 0.2102], ["Ga", 0.8333, 0.1667, 0.2102], ["N", 0.1667, 0.6667, 0.2232], ["N", 0.3333, 1.0, 0.2232], ["N", 0.1667, 0.1667, 0.2232], ["N", 0.3333, 0.5, 0.2232], ["N", 0.5, 0.8333, 0.2232], ["N", 0.5, 0.3333, 0.2232], ["N", 0.6667, 0.6667, 0.2232], ["N", 0.8333, 1.0, 0.2232], ["N", 0.6667, 0.1667, 0.2232], ["N", 0.8333, 0.5, 0.2232], ["N", 0.0, 0.8333, 0.2232], ["N", 1.0, 0.3333, 0.2232], ["H", 0.3333, 1.0, 0.2438], ["H", 0.1667, 0.1667, 0.2438], ["H", 0.3333, 0.5, 0.2438], ["H", 0.5, 0.8333, 0.2438], ["H", 0.6667, 0.6667, 0.2438], ["H", 0.6667, 0.1667, 0.2438], ["H", 0.8333, 0.5, 0.2438], ["H", 0.0, 0.8333, 0.2438], ["H", 1.0, 0.3333, 0.2438], ["O", 0.3794, 0.7052, 0.8614], ["Si", 0.4229, 0.7839, 0.7948], ["Zn", 0.9672, 0.4702, 0.7715], ["N", 0.4381, 0.055, 0.7496], ["O", 0.5135, 0.8698, 0.909], ["O", 0.5097, 0.1478, 0.86], ["Zn", 0.973, 0.1044, 0.9372], ["Zn", 0.1376, 0.026, 0.8894], ["O", 0.6485, 0.2532, 0.7993], ["O", 0.2562, 0.0368, 0.6576], ["Zn", 0.2909, 0.329, 0.619], ["O", 0.6131, 0.6349, 0.9039], ["O", 0.0006, 0.3896, 0.9087], ["Zn", 0.1026, 0.1575, 0.7192], ["Zn", 0.375, 0.5588, 0.6731], ["Zn", 0.1105, 0.2496, 0.7778], ["Zn", 0.0224, 0.5811, 0.8954], ["Zn", 0.2088, 0.9988, 0.9456], ["Zn", 0.9931, 0.9038, 0.7716], ["O", 0.768, 0.8161, 0.7762], ["Zn", 0.8262, 0.5691, 0.6467], ["O", 0.0863, 0.2978, 0.8564], ["O", 0.8367, 0.104, 0.8741], ["O", 0.2831, 0.7435, 0.8152], ["Zn", 0.4483, 0.0141, 0.9026], ["Zn", 0.519, 0.3198, 0.9463], ["O", 0.9998, 0.3446, 0.6477], ["Zn", 0.8266, 0.2686, 0.8889], ["Zn", 0.133, 0.3371, 0.8944], ["O", 0.0391, 0.658, 0.6494], ["O", 0.7672, 0.1142, 0.756], ["O", 0.8173, 0.7925, 0.6666], ["O", 0.0376, 0.8834, 0.8094], ["O", 0.7889, 0.9311, 0.7097], ["Zn", 0.6498, 0.2858, 0.6771], ["O", 0.6398, 0.1627, 0.6465], ["Zn", 0.3839, 0.1645, 0.7328], ["Si", 0.3535, 0.0598, 0.8476], ["O", 0.2998, 0.8985, 0.8584], ["Zn", 0.6163, 0.3172, 0.8855], ["O", 0.2777, 0.0059, 0.9107], ["Zn", 0.5395, 0.37, 0.6209], ["Zn", 0.8034, 0.9652, 0.7505], ["O", 0.8437, 0.202, 0.8254], ["Zn", 0.1663, 0.0833, 0.8141], ["Zn", 0.4208, 0.4325, 0.7893], ["O", 0.1235, 0.3289, 0.6031], ["N", 0.8433, 0.2102, 0.6055], ["Zn", 0.4968, 0.6476, 0.8411], ["Zn", 0.5118, 0.8522, 0.9485], ["O", 0.5167, 0.0126, 0.9631], ["Zn", 0.1778, 0.9251, 0.6883], ["Zn", 0.7078, 0.9565, 0.8982], ["O", 0.7013, 0.1906, 0.7025], ["O", 0.2281, 0.3284, 0.6581], ["Zn", 0.2661, 0.3155, 0.8427], ["Zn", 0.6918, 0.2508, 0.8375], ["N", 0.0248, 0.5162, 0.6036], ["Zn", 0.2791, 0.3147, 0.942], ["Zn", 0.358, 0.6786, 0.901], ["Zn", 0.0223, 0.6965, 0.7289], ["O", 0.1933, 0.5177, 0.6812], ["Zn", 0.0051, 0.3632, 0.9469], ["O", 0.6426, 0.1667, 0.9086], ["O", 0.977, 0.8655, 0.8741], ["Si", 0.6577, 0.7035, 0.7979], ["Si", 0.5101, 0.6557, 0.6173], ["N", 0.4824, 0.4954, 0.6062], ["N", 0.2529, 0.283, 0.8035], ["Zn", 0.9072, 0.8624, 0.839], ["O", 0.6473, 0.8072, 0.9633], ["O", 0.4887, 0.5409, 0.7003], ["O", 0.3341, 0.1817, 0.962], ["O", 0.5354, 0.948, 0.7982], ["N", 0.6913, 0.3473, 0.9607], ["O", 0.1488, 0.3378, 0.9633], ["Zn", 0.2767, 0.5527, 0.7576], ["O", 0.5474, 0.0385, 0.6026], ["Zn", 0.9779, 0.3706, 0.7227], ["O", 0.1696, 0.818, 0.9634], ["O", 0.1588, 0.8147, 0.6046], ["N", 0.9867, 0.9808, 0.6088], ["O", 0.111, 0.6294, 0.8589], ["N", 0.3387, 0.1802, 0.6079], ["Zn", 0.0681, 0.7353, 0.7969], ["O", 0.0291, 0.9957, 0.9629], ["O", 0.8931, 0.6205, 0.9128], ["O", 0.8539, 0.1721, 0.9594], ["Si", 0.442, 0.4224, 0.7241], ["N", 0.9203, 0.4944, 0.7347], ["O", 0.336, 0.4866, 0.9075], ["O", 0.9724, 0.0592, 0.8306], ["N", 0.0147, 0.2529, 0.699], ["O", 0.1984, 0.6796, 0.9191], ["O", 0.4455, 0.4723, 0.8611], ["O", 0.0191, 0.078, 0.7553], ["Zn", 0.7316, 0.1181, 0.7935], ["O", 0.526, 0.6578, 0.6502], ["Si", 0.2662, 0.7434, 0.8485], ["Zn", 0.841, 0.8083, 0.6253], ["O", 0.4713, 0.4679, 0.9617], ["Zn", 0.6193, 0.1183, 0.7366], ["Zn", 0.6511, 0.6129, 0.6774], ["Zn", 0.6779, 0.1758, 0.9471], ["Si", 0.8773, 0.8581, 0.6975], ["Zn", 0.8157, 0.1106, 0.698], ["O", 0.3928, 0.4745, 0.7505], ["Zn", 0.1648, 0.0167, 0.6221], ["Zn", 0.9076, 0.0869, 0.6147], ["O", 0.2538, 0.1244, 0.8569], ["Zn", 0.3202, 0.2261, 0.6756], ["O", 0.742, 0.4938, 0.6791], ["N", 0.3082, 0.2576, 0.7141], ["O", 0.0923, 0.398, 0.7599], ["Zn", 0.8377, 0.7461, 0.8978], ["O", 0.3242, 0.6928, 0.9641], ["Zn", 0.4681, 0.0901, 0.7876], ["Zn", 0.9304, 0.5056, 0.8405], ["N", 0.7904, 0.3899, 0.8656], ["N", 0.9346, 0.5427, 0.8031], ["Zn", 0.1498, 0.6653, 0.6798], ["Si", 0.4744, 0.4875, 0.8939], ["Zn", 0.7368, 0.456, 0.7955], ["O", 0.6249, 0.5412, 0.7913], ["O", 0.7105, 0.7408, 0.8296], ["Zn", 0.4301, 0.1092, 0.6367], ["O", 0.6622, 0.7892, 0.6063], ["Zn", 0.6058, 0.6329, 0.9443], ["O", 0.1044, 0.8187, 0.7606], ["O", 0.6723, 0.3196, 0.6034], ["O", 0.499, 0.2974, 0.6578], ["O", 0.8546, 0.7282, 0.7164], ["Si", 0.1039, 0.351, 0.6721], ["O", 0.3481, 0.7439, 0.7645], ["O", 0.8373, 0.9222, 0.9179], ["Si", 0.1827, 0.686, 0.9514], ["O", 0.796, 0.6618, 0.9639], ["Si", 0.6769, 0.1804, 0.615], ["O", 0.1373, 0.1849, 0.9139], ["Si", 0.9343, 0.1616, 0.8463], ["Zn", 0.8206, 0.5173, 0.9439], ["Zn", 0.7629, 0.501, 0.7208], ["O", 0.0376, 0.5444, 0.9631], ["Si", 0.0337, 0.6655, 0.6165], ["O", 0.5714, 0.3974, 0.7311], ["Si", 0.0043, 0.3654, 0.6151], ["N", 0.198, 0.7932, 0.7075], ["Zn", 0.8496, 0.8434, 0.9512], ["N", 0.87, 0.6545, 0.6107], ["O", 0.0401, 0.9825, 0.6961], ["Zn", 0.2935, 0.8652, 0.7423], ["N", 0.4861, 0.6725, 0.8011], ["O", 0.4922, 0.359, 0.9064], ["O", 0.383, 0.675, 0.6058], ["O", 0.3398, 0.0577, 0.8153]]}, "structure_after_r2scan": {"lattice_angstrom": [[9.567, 5.524, 0.0], [-9.567, 5.524, 0.0], [0.0, 0.0, 49.42]], "sites_fractional": [["Ga", 0.0033, 0.5032, 0.5654], ["Ga", 0.1686, 0.8328, 0.5671], ["Ga", 0.9984, 0.9942, 0.5699], ["Ga", 0.1614, 0.3313, 0.5654], ["Ga", 0.3359, 0.6655, 0.5689], ["Ga", 0.3342, 0.1664, 0.5706], ["Ga", 0.4959, 0.4953, 0.5681], ["Ga", 0.665, 0.8272, 0.5685], ["Ga", 0.5028, 0.9994, 0.5661], ["Ga", 0.667, 0.3335, 0.5651], ["Ga", 0.8334, 0.6602, 0.5715], ["Ga", 0.8313, 0.1705, 0.5653], ["N", 0.1733, 0.6692, 0.5542], ["N", 0.3344, 0.0004, 0.5554], ["N", 0.164, 0.1632, 0.5557], ["N", 0.3301, 0.4974, 0.5544], ["N", 0.5021, 0.8315, 0.5548], ["N", 0.4985, 0.3314, 0.5546], ["N", 0.6689, 0.6624, 0.5557], ["N", 0.8313, 0.9988, 0.5563], ["N", 0.6667, 0.1678, 0.5526], ["N", 0.8342, 0.5007, 0.5543], ["N", 0.9977, 0.829, 0.5557], ["N", 0.9978, 0.3339, 0.5529], ["Ga", 0.1688, 0.6677, 0.515], ["Ga", 0.3333, 0.0006, 0.5157], ["Ga", 0.1665, 0.1654, 0.5159], ["Ga", 0.3334, 0.5003, 0.5152], ["Ga", 0.5003, 0.8327, 0.5154], ["Ga", 0.4988, 0.3329, 0.5154], ["Ga", 0.6678, 0.6657, 0.516], ["Ga", 0.8331, 0.9991, 0.5158], ["Ga", 0.6666, 0.1669, 0.514], ["Ga", 0.8334, 0.5013, 0.5151], ["Ga", 0.9988, 0.8322, 0.516], ["Ga", 0.9999, 0.3337, 0.5141], ["N", 0.0, 0.5, 0.5022], ["N", 0.1667, 0.8333, 0.5022], ["N", 0.0, 0.0, 0.5022], ["N", 0.1667, 0.3333, 0.5022], ["N", 0.3333, 0.6667, 0.5022], ["N", 0.3333, 0.1667, 0.5022], ["N", 0.5, 0.5, 0.5022], ["N", 0.6667, 0.8333, 0.5022], ["N", 0.5, 0.0, 0.5022], ["N", 0.6667, 0.3333, 0.5022], ["N", 0.8333, 0.6667, 0.5022], ["N", 0.8333, 0.1667, 0.5022], ["Ga", 0.0, 0.5, 0.4626], ["Ga", 0.1667, 0.8333, 0.4626], ["Ga", 0.0, 0.0, 0.4626], ["Ga", 0.1667, 0.3333, 0.4626], ["Ga", 0.3333, 0.6667, 0.4626], ["Ga", 0.3333, 0.1667, 0.4626], ["Ga", 0.5, 0.5, 0.4626], ["Ga", 0.6667, 0.8333, 0.4626], ["Ga", 0.5, 0.0, 0.4626], ["Ga", 0.6667, 0.3333, 0.4626], ["Ga", 0.8333, 0.6667, 0.4626], ["Ga", 0.8333, 0.1667, 0.4626], ["N", 0.1667, 0.6667, 0.4497], ["N", 0.3333, 1.0, 0.4497], ["N", 0.1667, 0.1667, 0.4497], ["N", 0.3333, 0.5, 0.4497], ["N", 0.5, 0.8333, 0.4497], ["N", 0.5, 0.3333, 0.4497], ["N", 0.6667, 0.6667, 0.4497], ["N", 0.8333, 1.0, 0.4497], ["N", 0.6667, 0.1667, 0.4497], ["N", 0.8333, 0.5, 0.4497], ["N", 0.0, 0.8333, 0.4497], ["N", 1.0, 0.3333, 0.4497], ["Ga", 0.1667, 0.6667, 0.4101], ["Ga", 0.3333, 1.0, 0.4101], ["Ga", 0.1667, 0.1667, 0.4101], ["Ga", 0.3333, 0.5, 0.4101], ["Ga", 0.5, 0.8333, 0.4101], ["Ga", 0.5, 0.3333, 0.4101], ["Ga", 0.6667, 0.6667, 0.4101], ["Ga", 0.8333, 1.0, 0.4101], ["Ga", 0.6667, 0.1667, 0.4101], ["Ga", 0.8333, 0.5, 0.4101], ["Ga", 0.0, 0.8333, 0.4101], ["Ga", 1.0, 0.3333, 0.4101], ["N", 0.0, 0.5, 0.3971], ["N", 0.1667, 0.8333, 0.3971], ["N", 0.0, 0.0, 0.3971], ["N", 0.1667, 0.3333, 0.3971], ["N", 0.3333, 0.6667, 0.3971], ["N", 0.3333, 0.1667, 0.3971], ["N", 0.5, 0.5, 0.3971], ["N", 0.6667, 0.8333, 0.3971], ["N", 0.5, 0.0, 0.3971], ["N", 0.6667, 0.3333, 0.3971], ["N", 0.8333, 0.6667, 0.3971], ["N", 0.8333, 0.1667, 0.3971], ["Ga", 0.0, 0.5, 0.3575], ["Ga", 0.1667, 0.8333, 0.3575], ["Ga", 0.0, 0.0, 0.3575], ["Ga", 0.1667, 0.3333, 0.3575], ["Ga", 0.3333, 0.6667, 0.3575], ["Ga", 0.3333, 0.1667, 0.3575], ["Ga", 0.5, 0.5, 0.3575], ["Ga", 0.6667, 0.8333, 0.3575], ["Ga", 0.5, 0.0, 0.3575], ["Ga", 0.6667, 0.3333, 0.3575], ["Ga", 0.8333, 0.6667, 0.3575], ["Ga", 0.8333, 0.1667, 0.3575], ["N", 0.1667, 0.6667, 0.3446], ["N", 0.3333, 1.0, 0.3446], ["N", 0.1667, 0.1667, 0.3446], ["N", 0.3333, 0.5, 0.3446], ["N", 0.5, 0.8333, 0.3446], ["N", 0.5, 0.3333, 0.3446], ["N", 0.6667, 0.6667, 0.3446], ["N", 0.8333, 1.0, 0.3446], ["N", 0.6667, 0.1667, 0.3446], ["N", 0.8333, 0.5, 0.3446], ["N", 0.0, 0.8333, 0.3446], ["N", 1.0, 0.3333, 0.3446], ["H", 0.3333, 1.0, 0.3239], ["H", 0.1667, 0.1667, 0.3239], ["H", 0.3333, 0.5, 0.3239], ["H", 0.5, 0.8333, 0.3239], ["H", 0.6667, 0.6667, 0.3239], ["H", 0.6667, 0.1667, 0.3239], ["H", 0.8333, 0.5, 0.3239], ["H", 0.0, 0.8333, 0.3239], ["H", 1.0, 0.3333, 0.3239], ["Ga", 0.0028, 0.5061, 0.0018], ["Ga", 0.1666, 0.8338, 0.0017], ["Ga", 0.0064, 0.0029, 1.0], ["Ga", 0.1652, 0.3364, 0.0], ["Ga", 0.3342, 0.6693, 0.0017], ["Ga", 0.335, 0.1717, 0.9996], ["Ga", 0.4961, 0.4954, 0.9993], ["Ga", 0.6624, 0.8294, 0.001], ["Ga", 0.5022, 0.0048, 0.0001], ["Ga", 0.6721, 0.3366, 0.998], ["Ga", 0.8279, 0.6664, 0.0007], ["Ga", 0.8363, 0.1666, 0.9983], ["N", 0.1686, 0.6695, 0.0145], ["N", 0.333, 0.0031, 0.0126], ["N", 0.1684, 0.1709, 0.0131], ["N", 0.3334, 0.5017, 0.0129], ["N", 0.5001, 0.8363, 0.0136], ["N", 0.5035, 0.3339, 0.0127], ["N", 0.6606, 0.6627, 0.0137], ["N", 0.8347, 0.9989, 0.0118], ["N", 0.672, 0.17, 0.0125], ["N", 0.8353, 0.5037, 0.013], ["N", 0.9988, 0.8325, 0.013], ["N", 0.9981, 0.3357, 0.0128], ["Ga", 0.167, 0.667, 0.0534], ["Ga", 0.3338, 0.0011, 0.0523], ["Ga", 0.1672, 0.1673, 0.0524], ["Ga", 0.3337, 0.5, 0.0524], ["Ga", 0.5002, 0.8341, 0.0528], ["Ga", 0.5009, 0.3335, 0.0521], ["Ga", 0.6653, 0.6656, 0.0527], ["Ga", 0.8336, 0.0003, 0.0519], ["Ga", 0.668, 0.1678, 0.0519], ["Ga", 0.8329, 0.5, 0.0524], ["Ga", 0.9995, 0.8331, 0.0526], ["Ga", 0.9994, 0.3331, 0.0524], ["N", 0.0, 0.5, 0.0655], ["N", 0.1667, 0.8333, 0.0655], ["N", 0.0, 0.0, 0.0655], ["N", 0.1667, 0.3333, 0.0655], ["N", 0.3333, 0.6667, 0.0655], ["N", 0.3333, 0.1667, 0.0655], ["N", 0.5, 0.5, 0.0655], ["N", 0.6667, 0.8333, 0.0655], ["N", 0.5, 0.0, 0.0655], ["N", 0.6667, 0.3333, 0.0655], ["N", 0.8333, 0.6667, 0.0655], ["N", 0.8333, 0.1667, 0.0655], ["Ga", 0.0, 0.5, 0.1051], ["Ga", 0.1667, 0.8333, 0.1051], ["Ga", 0.0, 0.0, 0.1051], ["Ga", 0.1667, 0.3333, 0.1051], ["Ga", 0.3333, 0.6667, 0.1051], ["Ga", 0.3333, 0.1667, 0.1051], ["Ga", 0.5, 0.5, 0.1051], ["Ga", 0.6667, 0.8333, 0.1051], ["Ga", 0.5, 0.0, 0.1051], ["Ga", 0.6667, 0.3333, 0.1051], ["Ga", 0.8333, 0.6667, 0.1051], ["Ga", 0.8333, 0.1667, 0.1051], ["N", 0.1667, 0.6667, 0.1181], ["N", 0.3333, 1.0, 0.1181], ["N", 0.1667, 0.1667, 0.1181], ["N", 0.3333, 0.5, 0.1181], ["N", 0.5, 0.8333, 0.1181], ["N", 0.5, 0.3333, 0.1181], ["N", 0.6667, 0.6667, 0.1181], ["N", 0.8333, 1.0, 0.1181], ["N", 0.6667, 0.1667, 0.1181], ["N", 0.8333, 0.5, 0.1181], ["N", 0.0, 0.8333, 0.1181], ["N", 1.0, 0.3333, 0.1181], ["Ga", 0.1667, 0.6667, 0.1577], ["Ga", 0.3333, 1.0, 0.1577], ["Ga", 0.1667, 0.1667, 0.1577], ["Ga", 0.3333, 0.5, 0.1577], ["Ga", 0.5, 0.8333, 0.1577], ["Ga", 0.5, 0.3333, 0.1577], ["Ga", 0.6667, 0.6667, 0.1577], ["Ga", 0.8333, 1.0, 0.1577], ["Ga", 0.6667, 0.1667, 0.1577], ["Ga", 0.8333, 0.5, 0.1577], ["Ga", 0.0, 0.8333, 0.1577], ["Ga", 1.0, 0.3333, 0.1577], ["N", 0.0, 0.5, 0.1706], ["N", 0.1667, 0.8333, 0.1706], ["N", 0.0, 0.0, 0.1706], ["N", 0.1667, 0.3333, 0.1706], ["N", 0.3333, 0.6667, 0.1706], ["N", 0.3333, 0.1667, 0.1706], ["N", 0.5, 0.5, 0.1706], ["N", 0.6667, 0.8333, 0.1706], ["N", 0.5, 0.0, 0.1706], ["N", 0.6667, 0.3333, 0.1706], ["N", 0.8333, 0.6667, 0.1706], ["N", 0.8333, 0.1667, 0.1706], ["Ga", 0.0, 0.5, 0.2102], ["Ga", 0.1667, 0.8333, 0.2102], ["Ga", 0.0, 0.0, 0.2102], ["Ga", 0.1667, 0.3333, 0.2102], ["Ga", 0.3333, 0.6667, 0.2102], ["Ga", 0.3333, 0.1667, 0.2102], ["Ga", 0.5, 0.5, 0.2102], ["Ga", 0.6667, 0.8333, 0.2102], ["Ga", 0.5, 0.0, 0.2102], ["Ga", 0.6667, 0.3333, 0.2102], ["Ga", 0.8333, 0.6667, 0.2102], ["Ga", 0.8333, 0.1667, 0.2102], ["N", 0.1667, 0.6667, 0.2232], ["N", 0.3333, 1.0, 0.2232], ["N", 0.1667, 0.1667, 0.2232], ["N", 0.3333, 0.5, 0.2232], ["N", 0.5, 0.8333, 0.2232], ["N", 0.5, 0.3333, 0.2232], ["N", 0.6667, 0.6667, 0.2232], ["N", 0.8333, 1.0, 0.2232], ["N", 0.6667, 0.1667, 0.2232], ["N", 0.8333, 0.5, 0.2232], ["N", 0.0, 0.8333, 0.2232], ["N", 1.0, 0.3333, 0.2232], ["H", 0.3333, 1.0, 0.2438], ["H", 0.1667, 0.1667, 0.2438], ["H", 0.3333, 0.5, 0.2438], ["H", 0.5, 0.8333, 0.2438], ["H", 0.6667, 0.6667, 0.2438], ["H", 0.6667, 0.1667, 0.2438], ["H", 0.8333, 0.5, 0.2438], ["H", 0.0, 0.8333, 0.2438], ["H", 1.0, 0.3333, 0.2438], ["O", 0.3751, 0.7016, 0.8618], ["Si", 0.4223, 0.7867, 0.7949], ["Zn", 0.9606, 0.4659, 0.7718], ["N", 0.4304, 0.0571, 0.7502], ["O", 0.501, 0.8567, 0.9094], ["O", 0.5185, 0.1604, 0.8608], ["Zn", 0.97, 0.1035, 0.9365], ["Zn", 0.142, 0.0289, 0.8894], ["O", 0.6514, 0.2578, 0.7989], ["O", 0.2473, 0.0358, 0.6588], ["Zn", 0.2856, 0.3253, 0.6203], ["O", 0.6115, 0.6349, 0.904], ["O", 0.9977, 0.3895, 0.9085], ["Zn", 0.0888, 0.1524, 0.7195], ["Zn", 0.3634, 0.5591, 0.6734], ["Zn", 0.1081, 0.2491, 0.7778], ["Zn", 0.016, 0.5812, 0.895], ["Zn", 0.206, 0.9981, 0.9453], ["Zn", 0.9876, 0.9015, 0.7721], ["O", 0.7679, 0.8205, 0.7767], ["Zn", 0.8286, 0.5793, 0.649], ["O", 0.0908, 0.3048, 0.8553], ["O", 0.8436, 0.1101, 0.8729], ["O", 0.2861, 0.7517, 0.816], ["Zn", 0.4483, 0.0084, 0.9021], ["Zn", 0.5144, 0.3143, 0.9455], ["O", 0.9904, 0.3405, 0.6479], ["Zn", 0.8234, 0.2689, 0.8881], ["Zn", 0.1263, 0.3329, 0.8934], ["O", 0.0359, 0.658, 0.6497], ["O", 0.7658, 0.1178, 0.7543], ["O", 0.8065, 0.7796, 0.6667], ["O", 0.0431, 0.8875, 0.8097], ["O", 0.7731, 0.9194, 0.7095], ["Zn", 0.6419, 0.2848, 0.6777], ["O", 0.6251, 0.1593, 0.6461], ["Zn", 0.3751, 0.1675, 0.7341], ["Si", 0.3612, 0.0685, 0.8485], ["O", 0.3148, 0.9087, 0.8599], ["Zn", 0.6203, 0.3449, 0.8811], ["O", 0.283, 0.011, 0.9112], ["Zn", 0.5382, 0.3703, 0.6219], ["Zn", 0.7982, 0.9645, 0.7503], ["O", 0.8469, 0.2071, 0.8242], ["Zn", 0.1734, 0.0863, 0.8125], ["Zn", 0.4193, 0.4436, 0.789], ["O", 0.1179, 0.3265, 0.6033], ["N", 0.8383, 0.2086, 0.6057], ["Zn", 0.4997, 0.6534, 0.8417], ["Zn", 0.5083, 0.8506, 0.948], ["O", 0.5168, 0.0118, 0.9635], ["Zn", 0.1667, 0.9222, 0.6898], ["Zn", 0.704, 0.9766, 0.8996], ["O", 0.685, 0.1791, 0.7016], ["O", 0.2161, 0.3225, 0.6585], ["Zn", 0.2678, 0.3164, 0.8417], ["Zn", 0.6987, 0.2556, 0.8366], ["N", 0.021, 0.5145, 0.6038], ["Zn", 0.2774, 0.3184, 0.9414], ["Zn", 0.3486, 0.671, 0.901], ["Zn", 0.0162, 0.6884, 0.7295], ["O", 0.1807, 0.511, 0.6817], ["Zn", 0.0044, 0.3635, 0.9464], ["O", 0.6563, 0.1317, 0.9087], ["O", 0.9763, 0.8739, 0.8746], ["Si", 0.6578, 0.7077, 0.7985], ["Si", 0.5029, 0.6523, 0.6174], ["N", 0.4772, 0.4922, 0.6065], ["N", 0.2559, 0.2852, 0.8028], ["Zn", 0.9114, 0.8708, 0.8386], ["O", 0.6415, 0.8027, 0.9637], ["O", 0.4758, 0.5378, 0.7001], ["O", 0.3311, 0.1814, 0.962], ["O", 0.5378, 0.951, 0.7972], ["N", 0.6891, 0.344, 0.9598], ["O", 0.1495, 0.3414, 0.9635], ["Zn", 0.2623, 0.5523, 0.7574], ["O", 0.5499, 0.0307, 0.6019], ["Zn", 0.9555, 0.355, 0.7234], ["O", 0.1677, 0.8171, 0.9635], ["O", 0.1541, 0.8117, 0.6047], ["N", 0.9813, 0.9792, 0.6091], ["O", 0.1121, 0.6425, 0.8594], ["N", 0.333, 0.1767, 0.6087], ["Zn", 0.07, 0.7375, 0.7971], ["O", 0.0254, 0.9932, 0.9626], ["O", 0.889, 0.6252, 0.9125], ["O", 0.8564, 0.1735, 0.9601], ["Si", 0.4299, 0.4229, 0.7247], ["N", 0.9061, 0.4862, 0.7353], ["O", 0.3338, 0.4824, 0.9078], ["O", 0.9777, 0.0663, 0.8292], ["N", 0.9983, 0.2432, 0.6988], ["O", 0.1911, 0.6757, 0.9193], ["O", 0.4488, 0.4744, 0.8611], ["O", 0.0118, 0.0747, 0.7559], ["Zn", 0.7335, 0.1232, 0.7922], ["O", 0.5146, 0.6539, 0.6502], ["Si", 0.2697, 0.7505, 0.8491], ["Zn", 0.8348, 0.806, 0.6257], ["O", 0.4709, 0.466, 0.9617], ["Zn", 0.6102, 0.1176, 0.7367], ["Zn", 0.6349, 0.5989, 0.6772], ["Zn", 0.6795, 0.1729, 0.9467], ["Si", 0.8642, 0.8485, 0.6978], ["Zn", 0.8001, 0.0993, 0.698], ["O", 0.3869, 0.4833, 0.7505], ["Zn", 0.158, 0.0145, 0.6235], ["Zn", 0.9047, 0.0872, 0.6161], ["O", 0.2614, 0.132, 0.858], ["Zn", 0.3103, 0.2252, 0.6771], ["O", 0.7344, 0.4903, 0.6797], ["N", 0.2951, 0.2573, 0.7153], ["O", 0.0825, 0.392, 0.7597], ["Zn", 0.833, 0.7523, 0.8973], ["O", 0.3206, 0.6912, 0.9643], ["Zn", 0.4699, 0.0943, 0.7879], ["Zn", 0.9356, 0.5131, 0.8401], ["N", 0.7949, 0.3963, 0.8656], ["N", 0.9335, 0.5462, 0.8031], ["Zn", 0.1422, 0.6617, 0.6811], ["Si", 0.4732, 0.4885, 0.8938], ["Zn", 0.7363, 0.4618, 0.7951], ["O", 0.6246, 0.5463, 0.7914], ["O", 0.7122, 0.745, 0.8301], ["Zn", 0.4229, 0.1119, 0.639], ["O", 0.6557, 0.7853, 0.6063], ["Zn", 0.601, 0.6319, 0.9438], ["O", 0.096, 0.8151, 0.7606], ["O", 0.6641, 0.3136, 0.6031], ["O", 0.4902, 0.3012, 0.6588], ["O", 0.8447, 0.7213, 0.717], ["Si", 0.0917, 0.3444, 0.6727], ["O", 0.3407, 0.7434, 0.7653], ["O", 0.8285, 0.9263, 0.9182], ["Si", 0.1792, 0.6841, 0.9514], ["O", 0.7945, 0.6618, 0.9638], ["Si", 0.6695, 0.1752, 0.615], ["O", 0.1362, 0.1871, 0.9141], ["Si", 0.9385, 0.1678, 0.8451], ["Zn", 0.814, 0.516, 0.9428], ["Zn", 0.7514, 0.501, 0.7223], ["O", 0.0357, 0.5429, 0.9635], ["Si", 0.0289, 0.6632, 0.6168], ["O", 0.5589, 0.3971, 0.7314], ["Si", 0.9987, 0.3633, 0.6155], ["N", 0.1931, 0.7916, 0.7084], ["Zn", 0.8446, 0.8417, 0.9503], ["N", 0.8662, 0.653, 0.6109], ["O", 0.0258, 0.9753, 0.6961], ["Zn", 0.287, 0.8668, 0.7433], ["N", 0.4858, 0.6759, 0.8016], ["O", 0.495, 0.3609, 0.9058], ["O", 0.3768, 0.6714, 0.6053], ["O", 0.3453, 0.0616, 0.8163]]}, "definitions": "The barrier for holes is the channel's valence edge less the insulator's, and that for electrons is the insulator's conduction edge less the channel's. By our own rule, the glass's valence edge passes over one filled level for every 20 anions, which in oxides usually puts it 0.2 to 0.7 eV under the highest, and with nitrogen can put it further. Its conduction edge passes over up to as many empty levels that are spread over fewer than ten atoms.", "run_times": ["r²SCAN and HSE06 on the channel's crystal (4 atoms): 11 s on 16 vCPUs (Intel Xeon).", "melt, quench and vibrations of the glass with PET-MAD, 6 runs (136 atoms): 2,108 to 3,114 s each on 4 vCPUs (AMD EPYC, Intel Xeon).", "r²SCAN relaxation of the glass in the DFT code, 6 runs (136 atoms): 397 to 1,046 s each on 16 vCPUs (AMD EPYC, Intel Xeon).", "levels of the glass in the DFT code, once with HSE06 and twice with dielectric-dependent PBE0, 6 runs (136 atoms): 532 to 1,501 s each on 16 vCPUs (AMD EPYC, Intel Xeon).", "melt and quench of the insulator on the channel with PET-MAD, 10 runs (323 atoms): 772 to 1,917 s each on 16 vCPUs (AMD EPYC, Intel Xeon).", "r²SCAN relaxation of the stack in the DFT code, 10 runs (413 atoms): 379 to 1,086 s each on 16 vCPUs (AMD EPYC, Intel Xeon)."]}